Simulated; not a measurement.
{"formula": "CsPb2MoF8", "space_group": "P-1", "property": "refractive index and optical absorption", "method": {"name": "r²SCAN+U by independent particles, moved to HSE06's gap, without excitons, local fields, phonons or spin–orbit coupling", "program": "dft", "known_error": "We have no test on magnets, and in our tests on 54 other crystals with direct gaps over 1.2 eV, it missed the refractive index measured below the gap by 3% on average."}, "notes": ["In a magnet one shift for all transitions is crude, and those within an ion's own shell, which colour many such crystals, are missing. With Pb, spin–orbit coupling could lower the edge by anything from almost nothing to about 1.2 eV, and no value from this spectrum is corrected for that. If p, d or f levels of Pb form a band edge, spin–orbit coupling mixes them, which can brighten a weak or forbidden transition, though not one that parity forbids, and can shrink the spread between polarisations.", "Spin–orbit coupling, which is left out, may change the gap and this spectrum.", "The onsets share the error of HSE06's gap. In our one test on a magnet of a 4d or 5d metal HSE06's gap was about 2 eV wider than the measured one, and in 44 magnetic insulators of 3d metals it missed by 0.7 eV on average.", "The remaining notes are on the crystal's structure and ground state.", "The gap in r²SCAN+U may be too narrow, but a U on Mo or W can also open a gap in a crystal that is really a metal.", "r²SCAN+U can choose the wrong magnetic order, or give one to a crystal that really has none."], "caution": "The crystal's structure or ground state is in some doubt; see the notes after the results.", "structure": {"cell": {"a": 4.882, "b": 5.807, "c": 8.033, "alpha": 93.71, "beta": 99.97, "gamma": 98.07}, "sites": [["Cs", "1a", 0, 0, 0], ["Pb", "2i", 0.4586, 0.5105, 0.7463], ["Mo", "1b", 0, 0, 0.5], ["F", "2i", -0.011, 0.7331, 0.3075], ["F", "2i", 0.143, 0.7897, 0.6843], ["F", "2i", 0.379, 0.206, 0.4946], ["F", "2i", 0.4472, 0.7133, 0.0188]], "relaxed_in": "r²SCAN+U (U = 2.7 eV on Mo)", "starting_structure": "a calculated one from the Alexandria database"}, "values": {"refractive_index_at_long_wavelengths": 1.71, "electronic_permittivity": 2.94, "refractive_index_at_589_nm": 1.75, "refractive_index_at_589_nm_by_polarisation": {"at 24° from a": 1.71, "at 40° from c": 1.75, "at 56° from c": 1.78}, "birefringence_at_long_wavelengths": 0.06, "birefringence_at_589_nm": 0.068, "abbe_number": 29, "onset_of_direct_absorption_at_1_per_μm_eV": 3.76, "onset_above_band_gap_eV": 0.45, "onset_of_direct_absorption_at_10_per_μm_eV": 5.46, "direct_absorption_at_589_nm_per_μm": 0, "efficiency_of_an_ideal_solar_cell_0.5_μm_thick_by_direct_absorption_percent": 0.5}, "ground_state": {"method": "r²SCAN+U", "program": "dft", "energy_above_hull_meV_per_atom": 67, "magnetic_order": "antiferromagnetic"}, "notes_on_the_results": {"notes": ["Every transition is moved down by 0.03 eV, which makes the least direct gap 3.33 eV, as in HSE06. The band gap in HSE06 is 3.31 eV, and without phonons nothing is absorbed between the two.", "The transition across r²SCAN+U's least direct gap is forbidden or nearly so: its Kane energy 2|p|²/m is under 0.01 eV. The first transition at that point whose mean Kane energy is 1 eV or more lies 2.01 eV higher.", "Direct absorption that is under 1 per μm, but can still matter in a thick piece, begins at the least direct gap of 3.33 eV.", "Some polarisation reaches 1 per μm at 3.66 eV, and at 4.11 eV all of them do, a spread of 0.45 eV. The first polarisation lies at 44° from a and the last at 27° from c, 82° apart.", "Up to 10 eV, the mean ε₂, smoothed by 0.1 eV, has a peak of 3.2 at 8.4 eV.", "The remaining notes are on the crystal's structure and ground state.", "Started from a learned potential's guess instead, DFT relaxes the crystal into another form, with space group P-1 and 18.21 Å³ per atom, which is 32 meV per atom lower, and which the energy above the hull doesn't count."]}, "run_times": {"this_property": ["HSE06 single point with band energies (24 atoms, 12 k-points, bands at 6 k-points, spin-polarised): 65 s on 16 vCPUs (Intel Xeon).", "PBEsol+U single point (24 atoms, 8 k-points, spin-polarised): 24 s on 4 vCPUs (Intel Xeon).", "HSE06 single point (24 atoms, 12 k-points, spin-polarised): 58 s on 16 vCPUs (Intel Xeon).", "r²SCAN+U single point with independent-particle optics (24 atoms, 96 k-points, 48-point k-mesh for the optics, 204 bands, k·p interpolation between the k-points, spin-polarised): 2.9 min on 16 vCPUs (Intel Xeon).", "r²SCAN+U single point with independent-particle optics (24 atoms, 96 k-points, 1 k-point for the optics, 52 empty bands, spin-polarised): 65 s on 16 vCPUs (Intel Xeon).", "Together these used 98 vCPU-minutes."]}}